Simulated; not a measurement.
{"formula": "Fe5Ni4", "space_group": "I4/mmm", "property": "orbital make-up of the electronic states", "method": {"name": "r²SCAN, with Löwdin's projections of the states", "program": "our DFT code", "known_error": "In our tests on 61 crystals, our DFT code and VASP agreed within 0.05 eV on a centre and 1 point on a share nine times in ten, but another choice of orbitals often changes a share by 10 to 60% of itself, and typically moves a centre by 0.1 eV, or by 0.3 for an early metal's d and 0.7 for a metal's p."}, "notes": ["Our DFT code projects the states on free atoms' orbitals, made orthogonal by Löwdin's method, and our own script averages over energy, so counts and shares are approximate.", "A shell's centre is the mean energy of the middle 80% of its filled states, over all its element's atoms, and its marks are the means around their 10% and 90% points. Its count includes its share of the bonds, so a formally empty shell has one too.", "Energies are from the Fermi level, and states are counted down to −12 eV. A shell may have gaps between its marks, so its centre is a mean and needn't be a level. Weight in a distant band can pull a mark far out, and the centre too.", "Densities of states are of both spins, and are converged to about 5%, except beside narrow peaks and in dips. Those at the Fermi level are averaged over about 0.1 eV, so beside a steep edge they take in its tail.", "The rest of the states lies in shells that aren't named, such as most elements' outer s, or in no orbital, as between the atoms. Most metals' empty p shells aren't projected on, so their neighbours' counts and shares take in part of that weight.", "The remaining notes are on the crystal's structure and ground state.", "r²SCAN puts the magnetic metals Cr, Fe and Co too low in energy beside many of their compounds, so one that has been made can seem unstable, most of all where that element is among its competing phases.", "r²SCAN can give a metal moments that are too large, or that the real one lacks, and can choose the wrong order."], "values": {"filled_shells": {"Fe 3d": {"electrons_per_atom": 6.7, "centre_eV": -3.04, "lower_mark_eV": -5.1, "upper_mark_eV": -1.0}, "Ni 3d": {"electrons_per_atom": 8.8, "centre_eV": -2.32, "lower_mark_eV": -4.2, "upper_mark_eV": -0.9}}, "states_at_the_fermi_level_per_eV_per_atom": 0.43, "mean_states_per_eV_per_atom_in_ranges_from_the_fermi_level": {"−1.5 to 0 eV": 1.33, "−0.3 to 0 eV": 0.62, "0 to 0.3 eV": 0.49, "0 to 1.5 eV": 0.78}, "shares_at_the_fermi_level_percent": {"Fe 3d": 51, "Ni 3d": 28, "the rest": 22}, "states_at_the_fermi_level_per_eV_per_atom_of_its_element": {"Fe 3d": 0.39, "Ni 3d": 0.27}}, "structure": {"cell": {"a": 7.484, "c": 3.64}, "sites": [["Fe", "2a", 0, 0, 0], ["Fe", "8i", 0.3261, 0, 0], ["Ni", "8h", 0.3322, 0.3322, 0]], "relaxed_in": "r²SCAN", "starting_structure": "a calculated one from the Alexandria database"}, "ground_state": {"method": "r²SCAN", "program": "our DFT code", "energy_above_hull_meV_per_atom": 43, "magnetic_order": "ferromagnetic"}, "notes_on_the_results": {"notes": ["Within 1.5 eV of the Fermi level the density of states, per eV and atom and averaged over about 0.1 eV, is highest (2.86) at −1.40 eV. Within 1.5 eV of the Fermi level it is lowest (0.37) at +0.10 eV."]}, "run_times": {"this_property": ["Our DFT code, r²SCAN single point with density of states (9 atoms, 11×11×11 k-mesh, 20×20×20 k-mesh for the density of states, spin-polarised): 70 s on 16 vCPUs (AMD EPYC)."]}}